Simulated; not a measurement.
{"series": "OH replaced by X (3.4 per nm², or 1/2 for each (1×1) cell of the unreconstructed face), on Si(100)-(2×1), with one OH and one H on each dimer, and every OH on the same side of the row", "what_changes": "the halogen X", "about": "These values are gathered from the members' own records, and the series may have further members that aren't given here. A pair of members is compared in the methods that have both. The methods disagree on it if two put it in opposite orders, each by more than any stated margin, and it's otherwise too close to tell if one is within that margin. Signs are counted likewise. A percentage is null where the mean size is within the margin. Agreement between methods doesn't show that they're right.", "quantities": [{"quantity": "the mean energy of OH(surface) + HX(g) → X(surface) + H₂O(g), in eV", "methods_and_checks": ["r²SCAN+rVV10, on the lowest structures that a search on learned potentials and DFT's relaxations found. A mean or a change counts from the starting surface. RPBE, rev-vdW-DF2 and HSE06 are single points on the r²SCAN+rVV10 structures and lattice, and of those only rev-vdW-DF2 has dispersion. The cell keeps the untreated lattice, so a modified layer can be strained. Energies have no zero-point, thermal or spin–orbit terms, and none is a barrier. Against measurements, r²SCAN+rVV10 overbound atoms on metals by a mean 12% of their bonds (28% for halogens), where RPBE erred by 5%, and its shifts of levels were off by 38%. Both missed our marks. No binding energy was checked on a semiconductor."], "members": [{"member": "F", "note": "The added atoms lie on the surface, and break none of its back bonds.", "r²SCAN+rVV10": -0.36, "RPBE": -0.4, "rev-vdW-DF2": -0.34, "HSE06": -0.37}, {"member": "Cl", "note": "The added atoms lie on the surface, and break none of its back bonds.", "r²SCAN+rVV10": -0.19, "RPBE": -0.18, "rev-vdW-DF2": -0.2, "HSE06": -0.18}], "agreement": {"margin": 0.03, "all methods": {"on_each_member's_sign": {"agree": 2, "disagree": 0}, "on_each_pair's_order": {"agree": 1, "disagree": 0}}, "RPBE against r²SCAN+rVV10": {"on_each_member's_sign": {"agree": 2, "disagree": 0}, "on_each_pair's_order": {"agree": 1, "disagree": 0}, "mean_difference": -0.015, "mean_absolute_difference_as_percent_of_the_mean_size": 9.1, "mean_absolute_difference_in_changes_between_members_as_percent_of_their_mean_size": 29.4}, "rev-vdW-DF2 against r²SCAN+rVV10": {"on_each_member's_sign": {"agree": 2, "disagree": 0}, "on_each_pair's_order": {"agree": 1, "disagree": 0}, "mean_difference": 0.005, "mean_absolute_difference_as_percent_of_the_mean_size": 5.5, "mean_absolute_difference_in_changes_between_members_as_percent_of_their_mean_size": 17.6}, "HSE06 against r²SCAN+rVV10": {"on_each_member's_sign": {"agree": 2, "disagree": 0}, "on_each_pair's_order": {"agree": 1, "disagree": 0}, "mean_difference": 0.0, "mean_absolute_difference_as_percent_of_the_mean_size": 3.6, "mean_absolute_difference_in_changes_between_members_as_percent_of_their_mean_size": 11.8}}}, {"quantity": "the rise of the vacuum level over the slab's inside, in eV", "methods_and_checks": ["r²SCAN+rVV10, on the lowest structures that a search on learned potentials and DFT's relaxations found. A mean or a change counts from the starting surface. RPBE, rev-vdW-DF2 and HSE06 are single points on the r²SCAN+rVV10 structures and lattice, and of those only rev-vdW-DF2 has dispersion. The cell keeps the untreated lattice, so a modified layer can be strained. Energies have no zero-point, thermal or spin–orbit terms, and none is a barrier. Against measurements, r²SCAN+rVV10 overbound atoms on metals by a mean 12% of their bonds (28% for halogens), where RPBE erred by 5%, and its shifts of levels were off by 38%. Both missed our marks. No binding energy was checked on a semiconductor."], "members": [{"member": "F", "r²SCAN+rVV10": 1.05, "RPBE": 1.02, "rev-vdW-DF2": 1.01, "HSE06": 1.06}, {"member": "Cl", "r²SCAN+rVV10": 0.97, "RPBE": 0.94, "rev-vdW-DF2": 0.93, "HSE06": 0.97}], "agreement": {"margin": 0.03, "all methods": {"on_each_member's_sign": {"agree": 2, "disagree": 0}, "on_each_pair's_order": {"agree": 1, "disagree": 0}}, "RPBE against r²SCAN+rVV10": {"on_each_member's_sign": {"agree": 2, "disagree": 0}, "on_each_pair's_order": {"agree": 1, "disagree": 0}, "mean_difference": -0.03, "mean_absolute_difference_as_percent_of_the_mean_size": 3.0, "mean_absolute_difference_in_changes_between_members_as_percent_of_their_mean_size": 0.0}, "rev-vdW-DF2 against r²SCAN+rVV10": {"on_each_member's_sign": {"agree": 2, "disagree": 0}, "on_each_pair's_order": {"agree": 1, "disagree": 0}, "mean_difference": -0.04, "mean_absolute_difference_as_percent_of_the_mean_size": 4.0, "mean_absolute_difference_in_changes_between_members_as_percent_of_their_mean_size": 0.0}, "HSE06 against r²SCAN+rVV10": {"on_each_member's_sign": {"agree": 2, "disagree": 0}, "on_each_pair's_order": {"agree": 1, "disagree": 0}, "mean_difference": 0.005, "mean_absolute_difference_as_percent_of_the_mean_size": 0.5, "mean_absolute_difference_in_changes_between_members_as_percent_of_their_mean_size": 12.5}}}, {"quantity": "the energy to take off SiX(g), in eV", "methods_and_checks": ["r²SCAN+rVV10. Each value is one local removal from the lowest structure that a search found, with ligands from within 5 Å. What stays behind was only relaxed, so a value is an upper bound, and can jump by several eV between members with the atom that was within reach and how well its hole heals. All the methods share those structures, so their agreement doesn't make such a jump a trend in etching. None has been checked against a measurement. RPBE, rev-vdW-DF2 and HSE06 are single points on the r²SCAN+rVV10 structures and lattice, and of those only rev-vdW-DF2 has dispersion. The cell keeps the untreated lattice, so a modified layer can be strained. Energies have no zero-point, thermal or spin–orbit terms, and none is a barrier."], "members": [{"member": "F", "note": "Bonds cut: 3 Si–Si. It had 1 of its 1 ligand already. For this product no atom was tried with its neighbours' ligands, which could cost less.", "r²SCAN+rVV10": 6.25, "RPBE": 5.31, "rev-vdW-DF2": 5.75, "HSE06": 6.15}, {"member": "Cl", "note": "Bonds cut: 3 Si–Si. It had 1 of its 1 ligand already. For this product no atom was tried with its neighbours' ligands, which could cost less.", "r²SCAN+rVV10": 6.3, "RPBE": 5.23, "rev-vdW-DF2": 5.83, "HSE06": 6.12}], "agreement": {"margin": 0.03, "all methods": {"on_each_member's_sign": {"agree": 2, "disagree": 0}, "on_each_pair's_order": {"agree": 0, "disagree": 1}}, "RPBE against r²SCAN+rVV10": {"on_each_member's_sign": {"agree": 2, "disagree": 0}, "on_each_pair's_order": {"agree": 0, "disagree": 1}, "mean_difference": -1.0, "mean_absolute_difference_as_percent_of_the_mean_size": 16.0, "mean_absolute_difference_in_changes_between_members_as_percent_of_their_mean_size": 260.0}, "rev-vdW-DF2 against r²SCAN+rVV10": {"on_each_member's_sign": {"agree": 2, "disagree": 0}, "on_each_pair's_order": {"agree": 1, "disagree": 0}, "mean_difference": -0.485, "mean_absolute_difference_as_percent_of_the_mean_size": 7.7, "mean_absolute_difference_in_changes_between_members_as_percent_of_their_mean_size": 60.0}, "HSE06 against r²SCAN+rVV10": {"on_each_member's_sign": {"agree": 2, "disagree": 0}, "on_each_pair's_order": {"agree": 0, "disagree": 0, "too_close_to_tell": 1}, "mean_difference": -0.14, "mean_absolute_difference_as_percent_of_the_mean_size": 2.2, "mean_absolute_difference_in_changes_between_members_as_percent_of_their_mean_size": 160.0}}}, {"quantity": "the energy to take off SiX₂(g), in eV", "methods_and_checks": ["r²SCAN+rVV10. Each value is one local removal from the lowest structure that a search found, with ligands from within 5 Å. What stays behind was only relaxed, so a value is an upper bound, and can jump by several eV between members with the atom that was within reach and how well its hole heals. All the methods share those structures, so their agreement doesn't make such a jump a trend in etching. None has been checked against a measurement. RPBE, rev-vdW-DF2 and HSE06 are single points on the r²SCAN+rVV10 structures and lattice, and of those only rev-vdW-DF2 has dispersion. The cell keeps the untreated lattice, so a modified layer can be strained. Energies have no zero-point, thermal or spin–orbit terms, and none is a barrier."], "members": [{"member": "F", "note": "Bonds cut: 3 Si–Si, 1 Si–H and 2 Si–F. It had none of its 2 ligands, and took 2 from other atoms.", "r²SCAN+rVV10": 5.36, "RPBE": 4.3, "rev-vdW-DF2": 4.63, "HSE06": 5.12}, {"member": "Cl", "note": "Bonds cut: 3 Si–Si and 1 Si–Cl. It had 1 of its 2 ligands, and took 1 from other atoms.", "r²SCAN+rVV10": 5.72, "RPBE": 4.29, "rev-vdW-DF2": 4.99, "HSE06": 5.36}], "agreement": {"margin": 0.03, "all methods": {"on_each_member's_sign": {"agree": 2, "disagree": 0}, "on_each_pair's_order": {"agree": 0, "disagree": 0, "too_close_to_tell": 1}}, "RPBE against r²SCAN+rVV10": {"on_each_member's_sign": {"agree": 2, "disagree": 0}, "on_each_pair's_order": {"agree": 0, "disagree": 0, "too_close_to_tell": 1}, "mean_difference": -1.25, "mean_absolute_difference_as_percent_of_the_mean_size": 22.5, "mean_absolute_difference_in_changes_between_members_as_percent_of_their_mean_size": 102.8}, "rev-vdW-DF2 against r²SCAN+rVV10": {"on_each_member's_sign": {"agree": 2, "disagree": 0}, "on_each_pair's_order": {"agree": 1, "disagree": 0}, "mean_difference": -0.73, "mean_absolute_difference_as_percent_of_the_mean_size": 13.2, "mean_absolute_difference_in_changes_between_members_as_percent_of_their_mean_size": 0.0}, "HSE06 against r²SCAN+rVV10": {"on_each_member's_sign": {"agree": 2, "disagree": 0}, "on_each_pair's_order": {"agree": 1, "disagree": 0}, "mean_difference": -0.3, "mean_absolute_difference_as_percent_of_the_mean_size": 5.4, "mean_absolute_difference_in_changes_between_members_as_percent_of_their_mean_size": 33.3}}}]}